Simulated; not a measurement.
{"formula": "KAuTe", "space_group": "Pmma", "property": "electric field gradients and quadrupole couplings", "method": {"name": "r²SCAN+rVV10", "program": "dft", "known_error": "These runs use's own PAW data, which differ from the ground state's."}, "notes": ["The gradients are for atoms at rest. Vzz is the tensor's principal value of largest size. A coupling is the size of eQVzz/h, for the isotope's tabulated quadrupole moment Q (Stone, IAEA, INDC(NDS)-0833, 2021).", "Spin–orbit coupling is left out, which can move the gradients at and beside Au and Te. In our tests it moved some heavy elements' by next to nothing, and Bi's in Bi₂Se₃ by over half.", "The remaining notes are on the crystal's structure and ground state.", "Without spin–orbit coupling, a narrow gap in r²SCAN+rVV10 of a compound of Sb, Te, Hg or Tl can be too wide as well as too narrow.", "With spin–orbit coupling a gap in r²SCAN+rVV10 is usually too narrow, so it needn't be nearer the real one than the gap without."], "values": {"sites": {"K": {"Vzz_1e21_V_per_m2": 0.93, "asymmetry": 0.44, "isotope": "39K", "quadrupole_coupling_size_MHz": 1.36, "highest_NQR_line_MHz": 0.699}, "Au": {"Vzz_1e21_V_per_m2": -40.3, "asymmetry": 0.56, "Vzz_axis": "towards a neighbouring Te", "isotope": "197Au", "quadrupole_coupling_size_MHz": 533, "highest_NQR_line_MHz": 280}, "Te": {"Vzz_1e21_V_per_m2": -37.8, "asymmetry": 0.59}}}, "structure": {"cell": {"a": 5.705, "b": 4.791, "c": 7.206}, "sites": [["K", "2e", 0.25, 0, 0.294], ["Au", "2b", 0, 0.5, 0], ["Te", "2f", 0.25, 0.5, 0.6937]], "relaxed_in": "r²SCAN+rVV10", "starting_structure": "a calculated one from the Alexandria database"}, "ground_state": {"method": "r²SCAN+rVV10", "program": "dft", "energy_above_hull_meV_per_atom": 13, "magnetic_order": "none"}, "notes_on_the_results": {"notes": ["By Löwdin's projections in the DFT code, Au's d orbitals hold 9.78 electrons, and dxy + dx²−y² − (dxz + dyz)/2 − dz² is +0.15, with z along the axis of Vzz. These counts move charge from anions to cations, so they compare only between sites with like neighbours, and to about 0.03 electron. A positive imbalance makes Vzz more positive, but uneven p orbitals, which aren't counted, often outweigh it.", "The gradient at Au is less sure than the known error says. Those of linear gold(I) were 11 to 38% too small, and those of square-planar gold(III) up to 1.9 mm/s off, most of all where the measured one is near zero.", "The remaining notes are on the crystal's structure and ground state.", "The crystal lies 13 meV per atom above another structure of this formula, a measured one (COD 1510208) in space group P6_3/mmc."]}, "run_times": {"this_property": ["r²SCAN+rVV10 single point with electric field gradients (6 atoms, 200 k-points): 21 s on 4 vCPUs (Intel Xeon).", "r²SCAN+rVV10 single point (6 atoms, 200 k-points): 26 s on 4 vCPUs (Intel Xeon).", "Together these used 3.1 vCPU-minutes."]}}